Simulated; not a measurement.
{"formula": "AlNpO3", "space_group": "R-3c", "property": "magnetic ground state among collinear orders", "method": {"name": "r²SCAN+U (U = 1 eV on Np)", "program": "dft", "known_error": "Our tests don't give its error for the magnetic order of a compound of Np or Pu, and it can choose the wrong order, or give one to a crystal that really has none."}, "notes": ["The moments are spins alone, and a site's is that within a sphere whose radius is about 0.4 of its atom's shortest bond.", "The values with spin–orbit coupling rest on a further run, with no atom moved and the spins started along c. All the others leave it out. A small change in an actinide's spin doesn't show that the coupling matters little.", "The moments on neptunium are the spins alone, without the orbital moment, which opposes the spin and is usually as large or larger. The real moments on neptunium, and their order, may be quite different, or they may vanish.", "With spin–orbit coupling a gap in r²SCAN+U is usually too narrow, so it needn't be nearer the real one than the gap without."], "caution": "Some of these results are doubtful; see the notes after them.", "structure": {"cell": {"a": 5.326, "c": 12.99}, "sites": [["Al", "6b", 0, 0, 0], ["Np", "6a", 0, 0, 0.25], ["O", "18e", 0.4717, 0, 0.25]], "relaxed_in": "r²SCAN+U (U = 1 eV on Np)", "starting_structure": "a calculated one from the Open Quantum Materials Database"}, "values": {"magnetic_order": "antiferromagnetic", "kind_of_order_is_decided_in_this_method": true, "net_moment_μB_per_formula_unit": 0.0, "site_moments_μB": {"Np": [3.55, -3.55]}, "with_spin_orbit": {"sizes_of_spin_moments_μB": {"Np": 3.43}}, "without_it_on_the_same_k_points": {"sizes_of_spin_moments_μB": {"Np": 3.55}}, "list_of_orders": [{"order": "the ground state's order (spins opposed in all of the Np–Np pairs at 3.76 Å, none at 5.31 Å and none at 5.33 Å)", "energy_meV_per_magnetic_atom": -3.1}, {"order": "spins opposed in 2/3 of the Np–Np pairs at 3.76 Å, 2/3 at 5.31 Å and 2/3 at 5.33 Å", "energy_meV_per_magnetic_atom": -2.0}, {"order": "spins opposed in half of the Np–Np pairs at 3.76 Å, 1/3 at 5.31 Å and 2/3 at 5.33 Å", "energy_meV_per_magnetic_atom": -1.3}, {"order": "spins opposed in half of the Np–Np pairs at 3.76 Å, all at 5.31 Å and none at 5.33 Å", "energy_meV_per_magnetic_atom": -1.2}, {"order": "parallel spins", "energy_meV_per_magnetic_atom": 0}]}, "ground_state": {"method": "r²SCAN+U", "program": "dft", "energy_above_hull_meV_per_atom": 0}, "notes_on_the_results": {"notes": ["By their coarse meshes of k-points, the list's energies can be several meV off.", "Spins are opposed in all of the Np–Np pairs at 3.76 Å and in none at 5.31 Å. The spins form alternating (001) layers, 2.2 Å apart. The pairs that O bridges at over 140° are Np–O–Np at 5.31 Å (174°) and 5.33 Å (180°), all parallel.", "This is the lowest state found from six collinear starts. The list's distances and energies, per Np, are from rougher runs with fewer k-points, on the structure relaxed from parallel spins. With the two compared states relaxed and with the full k-points, this state lies 3.1 meV per Np below parallel spins. The list leaves out further states, from −0.7 up.", "The electrons with a U may settle in several states, and this is the lowest that a search found in this cell. The orbitals with a U have less symmetry than the starting structure, and the atoms were free to follow. A run that starts from free atoms' orbitals, with high parallel spins, ends instead in another insulating state. That lies 7 meV per atom above the lowest state that a search of the orbitals finds, with both on a starting guess that a learned potential had relaxed and DFT hadn't."]}}